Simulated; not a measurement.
{"formula": "ZnNiP2O7", "space_group": "P-1", "property": "effective masses", "method": {"name": "r²SCAN+U without spin–orbit coupling or phonons, as the bare bands' conductivity masses, averaged over each edge's carriers at 300 K", "program": "The DFT code and BoltzTraP2 26.3.1"}, "notes": ["A carrier's mass is the harmonic mean over directions.", "The distance to the next band is the least at one k-point, among the states within 0.1 eV of the edge.", "The moments are held in their order, which a real crystal may have lost at 300 K. Another order, even of nearly the same energy, can halve or double a heavy mass.", "Values are capped at 50 mₑ. A heavier mass is only rough, and the interpolation's noise can make it far too light.", "These masses can depend strongly on the U, and with the same U two codes differed by a quarter in one of our tests. Real carriers in such a crystal may hop as small polarons, which are left out.", "The remaining notes are on the crystal's structure and ground state.", "In our tests on oxides of divalent Mn or Ni, the gap in r²SCAN with a U was mostly too narrow, by up to 1.8 eV.", "r²SCAN+U can choose the wrong magnetic order, or give one to a crystal that really has none."], "caution": "Some of these results are doubtful; see the notes after them.", "values": {"electron_mass_mₑ": "over 50", "electron_masses_by_direction_mₑ": {"at 13° from the normal to the ab plane": 33, "at 19° from the normal to the bc plane": "over 50", "at 19° from b": "over 50"}, "electron_density_of_states_mass_mₑ": 9.8, "effective_density_of_conduction_states_at_300_K_per_cm3": 7.6e+20, "distance_to_the_next_conduction_band_of_its_spin_eV": 0.05, "hole_mass_mₑ": 26, "hole_masses_by_direction_mₑ": {"at 12° from [110]": 14, "at 13° from [01−1]": 41, "at 24° from [1−10]": "over 50"}, "hole_density_of_states_mass_mₑ": 16, "effective_density_of_valence_states_at_300_K_per_cm3": 1.7e+21, "distance_to_the_next_valence_band_of_its_spin_eV": 0.0}, "structure": {"cell": {"a": 6.115, "b": 6.356, "c": 6.639, "alpha": 67.75, "beta": 79.3, "gamma": 80.77}, "sites": [["Zn", "2i", 0.0584, 0.2224, 0.2799], ["Ni", "2i", 0.3496, 0.4036, 0.7256], ["P", "2i", 0.1459, 0.7097, 0.2684], ["P", "2i", 0.411, 0.859, 0.8268], ["O", "2i", 0.0125, 0.4203, 0.7844], ["O", "2i", 0.0267, 0.8692, 0.3862], ["O", "2i", 0.2553, 0.8814, 0.045], ["O", "2i", 0.2798, 0.7175, 0.7578], ["O", "2i", 0.3278, 0.5419, 0.3865], ["O", "2i", 0.3642, 0.2678, 0.0968], ["O", "2i", 0.4255, 0.102, 0.6785]], "relaxed_in": "r²SCAN+U (U = 2.4 eV on Ni)", "starting_structure": "a calculated one from the Materials Project"}, "ground_state": {"method": "r²SCAN+U", "program": "dft", "energy_above_hull_meV_per_atom": 13, "magnetic_order": "antiferromagnetic"}, "notes_on_the_results": {"notes": ["Electrons: 32.8 mₑ at 13° from the normal to the ab plane, 67 at 19° from the normal to the bc plane and 130 at 19° from b, with a harmonic mean of 56. Their density-of-states mass, with all bands and valleys, is 9.76 mₑ. At the edge's own wavevector, the next band of its spin lies 0.11 eV higher. Among the states within 0.1 eV of the edge, that vertical distance falls to about 0.05 eV.", "Holes: 13.6 mₑ at 12° from [110], 40.6 at 13° from [01−1] and 57 at 24° from [1−10], with a harmonic mean of 25.9. Their density-of-states mass, with all bands and valleys, is 16.4 mₑ. At the edge's own wavevector, the next band of its spin lies 0.04 eV lower. Among the states within 0.1 eV of the edge, that vertical distance falls to zero.", "The magnetic cell is twice as large as the crystal's primitive cell. That folds the bands, so the next band can be the same one, brought from another wavevector.", "The remaining notes are on the crystal's structure and ground state.", "The crystal lies 13 meV per atom above another structure of this formula, one from the Materials Project in space group P2_1/c."], "on_the_method": {"known_error": "We have no test on magnets or on bands as narrow as its electrons' and holes', whose masses depend strongly on the functional and the U, and whose real carriers often hop as small polarons."}}, "run_times": {"this_property": ["r²SCAN+U single point with band energies, 7 runs (44 atoms, 90 k-points, spin-polarised): from 64 s (bands at 140 k-points) to 2.8 min (bands at 160 k-points) on 16 vCPUs (AMD EPYC), summing to 14 min.", "BoltzTraP2, band interpolation and Boltzmann transport (44 atoms, 24 bands, 321 irreducible k-points): 6 s on 4 vCPUs (Intel Xeon).", "Together these used 3.8 vCPU-hours."]}}